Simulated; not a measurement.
{"formula": "BaAg2NpBr8", "space_group": "P-1", "property": "orbital make-up of the electronic states", "method": {"name": "r²SCAN+U (U = 1 eV on Np), with Löwdin's projections of the states", "program": "dft", "known_error": "We haven't tested it with a U on an f shell, and without a U another choice of orbitals often changes a share by 10 to 60% of itself, and typically moves a centre by 0.1 eV, or by 0.3 for an early metal's d and 0.7 for a metal's p."}, "notes": ["The DFT code projects the states on free atoms' orbitals, made orthogonal by Löwdin's method, and our own script averages over energy, so counts and shares are approximate.", "A shell's centre is the mean energy of the middle 80% of its filled states, over all its element's atoms, and its marks are the means around their 10% and 90% points. Its count includes its share of the bonds, so a formally empty shell has one too.", "Energies are from the valence-band top, and states are counted down to −12 eV, or −17 for Ba 5p, Np 6d and Br 4p. A shell may have gaps between its marks, so its centre is a mean and needn't be a level. Weight in a distant band can pull a mark far out, and the centre too.", "The U lowers the filled states of the shell that it acts on and raises the empty ones, so these figures depend on its size.", "In reality the 5f states of Np are much changed by spin–orbit coupling and by correlation, which are left out, so their figures are only a rough guide.", "The shares of the highest filled and the lowest empty state are means over any states that are degenerate with them. Those within 0.3 eV can differ, since a flatter band nearby can outweigh that state.", "The rest of the states lies in shells that aren't named, such as most elements' outer s, or in no orbital, as between the atoms. Most metals' empty p shells aren't projected on, so their neighbours' counts and shares take in part of that weight.", "The empty d shell of Ba is projected on for the shares, and not for the counts.", "The d shells of Ba and Np are wide enough to take in part of the neighbours' states, so their weight in the filled states can be too high.", "These states are calculated without spin–orbit coupling, which would split Ba 5p and Br 4p.", "The remaining notes are on the crystal's structure and ground state.", "The ground state's moments on neptunium are the spins alone, without the orbital moments that spin–orbit coupling brings. The real moments on neptunium, and their order, may be quite different, or they may vanish.", "r²SCAN+U can choose the wrong magnetic order, or give one to a crystal that really has none."], "caution": "The crystal's structure or ground state is in some doubt; see the notes after the results.", "structure": {"cell": {"a": 6.806, "b": 7.212, "c": 9.354, "alpha": 69.68, "beta": 90.07, "gamma": 79.57}, "sites": [["Ag", "2i", 0.5094, 0.3108, 0.1914], ["Ba", "1a", 0, 0, 0], ["Np", "1b", 0, 0, 0.5], ["Br", "2i", 0.0884, 0.2665, 0.2149], ["Br", "2i", 0.1324, 0.2208, 0.6568], ["Br", "2i", 0.3735, 0.7628, 0.5249], ["Br", "2i", 0.4425, 0.7338, 0.0735]], "relaxed_in": "r²SCAN+U (U = 1 eV on Np)", "starting_structure": "a calculated one from the Alexandria database"}, "values": {"filled_shells": {"Ag 4d": {"electrons_per_atom": 9.9, "centre_eV": -2.15, "lower_mark_eV": -3.4, "upper_mark_eV": -0.7}, "Ba 5p": {"electrons_per_atom": 6.0, "centre_eV": -12.36, "lower_mark_eV": -12.9, "upper_mark_eV": -12.2}, "Np 6d": {"electrons_per_atom": 2.2, "centre_eV": null, "lower_mark_eV": null, "upper_mark_eV": -1.9}, "Np 5f": {"electrons_per_atom": 3.8, "centre_eV": -1.89, "lower_mark_eV": -2.6, "upper_mark_eV": -1.1}, "Br 4p": {"electrons_per_atom": 5.4, "centre_eV": -2.24, "lower_mark_eV": -3.5, "upper_mark_eV": -0.8}}, "shares_within_0.3_eV_of_the_valence_band_top_percent": {"Br 4p": 58, "Ag 4d": 36, "Np 5f": 1, "Ba 5d": 1, "the rest": 3}, "shares_within_0.3_eV_of_the_conduction_band_bottom_percent": {"Np 5f": 82, "Br 4p": 15, "the rest": 1}, "shares_of_the_highest_filled_state_percent": {"Br 4p": 64, "Ag 4d": 33, "Np 6d": 1, "the rest": 2}, "shares_of_the_lowest_empty_state_percent": {"Np 5f": 84, "Br 4p": 14, "the rest": 2}, "other_spins_edge_below_the_valence_band_top_eV": 0.0, "other_spins_edge_above_the_conduction_band_bottom_eV": 0.83, "top_and_bottom_have_opposite_spins": false}, "ground_state": {"method": "r²SCAN+U", "program": "dft", "energy_above_hull_meV_per_atom": 39, "magnetic_order": "ferromagnetic", "kind_of_order_is_decided_in_this_method": false}, "notes_on_the_results": {"notes": ["Part of Np 6d lies far down, among the s bands, which pull its lower mark down to −14.6 eV, and can pull its centre too, which comes out at −4.59 eV, so neither is given as a value.", "The highest energy at which Ba 5p holds most of the states is −12.20 eV, and the next band begins 8.10 eV above that.", "The remaining notes are on the crystal's structure and ground state.", "The magnetic order is undecided, since the lowest states are too close to rank with confidence.", "The electrons with a U may settle in several states, and this is the lowest that a search found in this cell."]}, "run_times": {"this_property": ["r²SCAN+U single point with density of states, 2 runs (12 atoms, 48 k-points, 567-point k-mesh for the density of states, spin-polarised): 3.6 to 4.0 min each on 16 vCPUs (Intel Xeon).", "Of these, the runs added for the analysis of the shells (methods run: r²SCAN+U) used 58 vCPU-minutes.", "Of these, the runs added for the analysis of the band edges (methods run: r²SCAN+U) used 65 vCPU-minutes.", "A calculation may also rest on runs that weren't added for it."]}}